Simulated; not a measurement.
{"formula": "YRhSi3", "space_group": "I4mm", "property": "orbital make-up of the electronic states", "method": {"name": "r²SCAN, with Löwdin's projections of the states", "program": "our DFT code", "known_error": "In our tests on 61 crystals, our DFT code and VASP agreed within 0.05 eV on a centre and 1 point on a share nine times in ten, but another choice of orbitals often changes a share by 10 to 60% of itself, and typically moves a centre by 0.1 eV, or by 0.3 for an early metal's d and 0.7 for a metal's p."}, "notes": ["Our DFT code projects the states on free atoms' orbitals, made orthogonal by Löwdin's method, and our own script averages over energy, so counts and shares are approximate.", "A shell's centre is the mean energy of the middle 80% of its filled states, over all its element's atoms, and its marks are the means around their 10% and 90% points. Its count includes its share of the bonds, so a formally empty shell has one too.", "Energies are from the Fermi level, and states are counted down to −12 eV, or −17 for Y 4d and Si 3p. A shell may have gaps between its marks, so its centre is a mean and needn't be a level. Weight in a distant band can pull a mark far out, and the centre too.", "Densities of states are of both spins, and are converged to about 5%, except beside narrow peaks and in dips. Those at the Fermi level are averaged over about 0.1 eV, so beside a steep edge they take in its tail.", "The rest of the states lies in shells that aren't named, such as most elements' outer s, or in no orbital, as between the atoms. Most metals' empty p shells aren't projected on, so their neighbours' counts and shares take in part of that weight.", "The d shell of Y is wide enough to take in part of the neighbours' states, so its weight in the filled states and at the Fermi level can be too high."], "values": {"filled_shells": {"Y 4d": {"electrons_per_atom": 2.2, "centre_eV": -3.35, "lower_mark_eV": -8.7, "upper_mark_eV": -0.8}, "Rh 4d": {"electrons_per_atom": 8.4, "centre_eV": -3.91, "lower_mark_eV": -6.0, "upper_mark_eV": -1.9}, "Si 3p": {"electrons_per_atom": 2.7, "centre_eV": -4.34, "lower_mark_eV": -9.0, "upper_mark_eV": -1.2}}, "states_at_the_fermi_level_per_eV_per_atom": 0.29, "mean_states_per_eV_per_atom_in_ranges_from_the_fermi_level": {"−1.5 to 0 eV": 0.33, "−0.3 to 0 eV": 0.27, "0 to 0.3 eV": 0.29, "0 to 1.5 eV": 0.3}, "shares_at_the_fermi_level_percent": {"Si 3p": 44, "Y 4d": 20, "Rh 4d": 17, "the rest": 19}, "states_at_the_fermi_level_per_eV_per_atom_of_its_element": {"Y 4d": 0.28, "Rh 4d": 0.25, "Si 3p": 0.21}}, "structure": {"cell": {"a": 4.152, "c": 9.772}, "sites": [["Y", "2a", 0, 0, 0], ["Rh", "2a", 0, 0, 0.3455], ["Si", "2a", 0, 0, 0.5827], ["Si", "4b", 0, 0.5, 0.2337]], "relaxed_in": "r²SCAN", "starting_structure": "a calculated one, made by putting other elements into a structure from the Materials Project or the Crystallography Open Database and relaxing it with the learned potential PET-OMat"}, "ground_state": {"method": "r²SCAN", "program": "our DFT code", "energy_above_hull_meV_per_atom": 14, "magnetic_order": "none"}, "notes_on_the_results": {"notes": ["Within 1.5 eV of the Fermi level the density of states, per eV and atom and averaged over about 0.1 eV, is highest (0.50) at the lower end of that range. Within 1.5 eV of the Fermi level it is lowest (0.25) at −0.35 eV."]}, "run_times": {"this_property": ["Our DFT code, r²SCAN single point with density of states (5 atoms, 9×9×9 k-mesh, 17×17×17 k-mesh for the density of states): 26 s on 4 vCPUs (AMD EPYC)."]}}